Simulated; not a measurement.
{"formula": "C32H22F10N2O6", "space_group": "P-1", "property": "point defect", "of": {"defect": "H vacancy", "site": ["H", "2i", 0.2567, 0.7367, 0.356]}, "method": {"name": "HSE06 supercell at one k-point, with the atoms held where r²SCAN+rVV10 left them after a search in PBEsol, and corrected for its size", "program": "VASP 6.6.1, with our DFT code for the band gap and the permittivities, and pydefect 0.10.1 for the correction"}, "notes": ["Only the nearest neighbours are listed, so longer bonds may be left out.", "The remaining notes are on the crystal's structure and ground state.", "In a crystal of molecules, the gap in r²SCAN+rVV10 was typically 35 to 45% narrower than by G₀W₀ in our tests."], "caution": "Some of these results are doubtful; see the notes after them.", "structure": {"cell": {"a": 6.754, "b": 8.223, "c": 13.273, "alpha": 91.39, "beta": 106.18, "gamma": 90.93}, "sites": [["C", "2i", 0.0173, 0.0225, 0.058], ["C", "2i", 0.1556, 0.247, 0.1858], ["C", "2i", 0.1639, 0.1621, 0.2767], ["C", "2i", 0.2057, 0.4133, 0.1925], ["C", "2i", 0.2201, 0.2439, 0.374], ["C", "2i", 0.2364, 0.1508, 0.4716], ["C", "2i", 0.2378, 0.4296, 0.8673], ["C", "2i", 0.2594, 0.4963, 0.2893], ["C", "2i", 0.2653, 0.4104, 0.3795], ["C", "2i", 0.2574, 0.5908, 0.71], ["C", "2i", 0.2859, 0.5798, 0.8182], ["C", "2i", 0.3129, 0.6747, 0.296], ["C", "2i", 0.2942, 0.7344, 0.6652], ["C", "2i", 0.3547, 0.7216, 0.8796], ["C", "2i", 0.3646, 0.8714, 0.7282], ["C", "2i", 0.3961, 0.8647, 0.8357], ["H", "2i", 0.1226, 0.2407, 0.0254], ["H", "2i", 0.1276, 0.0334, 0.272], ["H", "2i", 0.1474, 0.0365, 0.4544], ["H", "2i", 0.184, 0.2215, 0.5295], ["H", "2i", 0.1988, 0.4778, 0.1215], ["H", "2i", 0.1786, 0.207, 0.8428], ["H", "2i", 0.2481, 0.7323, 0.2212], ["H", "2i", 0.2567, 0.7367, 0.356], ["H", "2i", 0.3041, 0.4747, 0.4552], ["H", "2i", 0.3969, 0.1208, 0.5085], ["H", "2i", 0.48, 0.6947, 0.317], ["O", "2i", 0.0287, 0.0744, 0.8822], ["O", "2i", 0.207, 0.4294, 0.9535], ["O", "2i", 0.2301, 0.2968, 0.808], ["N", "2i", 0.1005, 0.1719, 0.085], ["F", "2i", 0.1888, 0.4654, 0.6436], ["F", "2i", 0.2607, 0.7415, 0.5616], ["F", "2i", 0.3851, 0.7245, 0.9829], ["F", "2i", 0.4016, 0.0092, 0.6864], ["F", "2i", 0.4688, 0.9965, 0.8954]], "relaxed_in": "r²SCAN+rVV10", "starting_structure": "a measured one from the Crystallography Open Database"}, "values": {"host_band_gap_eV": 3.54, "stable_charges": [1, 0], "further_charges_may_be_stable": true, "transition_levels": [{"charges": "+1/0", "above_valence_band_eV": 0.48, "below_conduction_band_eV": 3.06}]}, "ground_state": {"method": "r²SCAN+rVV10", "program": "our DFT code", "energy_above_hull_meV_per_atom": 299, "magnetic_order": "none"}, "notes_on_the_results": {"notes": ["Charges from +3 to −1 were calculated, in a supercell of 144 atoms whose images lie 10.6 Å apart. There, at one mean-value k-point, away from Γ, VASP relaxed ten defect structures with PBEsol, and then, with r²SCAN+rVV10, the best at each charge that the defect held. A relaxation stops, often at its first step in the second functional, once it is predicted to gain under 4 meV more in the first or 8 meV in the second, and that gain is counted. One that runs out of steps may have up to 50 meV left. The size correction (after Kumagai and Oba) uses a static permittivity of 2.4 to 3.6 by axis. Of three sites it is on the one that is lowest at a charge of +1, by 1.54 and 1.55 eV in PBEsol. Its other charges were started only there, and on another site its levels may differ. Of the eleven sites that H has, only three were calculated.", "VASP then ran HSE06 on three of the defect's structures and on the perfect cell, with the atoms held. Those are the states that were stable in r²SCAN or might become so, and the hybrid hasn't tested any other charge. The valence-band top is the perfect cell's highest level, moved by r²SCAN's step from its k-point to the true top, and the gap of 3.5 eV is HSE06's by our DFT code.", "As the Fermi level rises through the gap, the defect's charge seems to go from +1 to 0. (+1/0) lies 0.48 eV above the valence-band top and 3.06 eV below the conduction-band bottom. No negative state was found to be stable in the gap (though the crossing (0/−1) lies only 0.31 eV inside the conduction band).", "Counting from the valence-band top, the study from r²SCAN+rVV10's energies, in the same gap, has (+1/0) at 0.40 eV.", "At a charge of +1, one H atom nearby moves 1.3 Å, to lie between two empty sites, and then has 1 C at 1.09 Å. At a charge of 0, with one unpaired electron and 38% of the atoms' spin on one C, one H atom nearby moves 1.3 Å, to lie between two empty sites, and then has 1 C at 1.09 Å.", "The study in r²SCAN has these doubts, which the hybrid hasn't tested. A separate search, for the crystal's doping limits, found this defect lower, with a formation energy at the valence-band top of 3.55 eV at a charge of −1, though perhaps on another site. So a stable charge or a level may be missing or wrong here.", "HSE06 often makes so wide a gap too narrow, by a few tenths of an eV or, in the widest, by over 2 eV, so levels may lie further from one edge or both than is given, and one just inside the true gap may be missed.", "The remaining notes are on the crystal's structure and ground state.", "Its volume ends 6% smaller than in the measured structure from which it began. The calculation leaves out thermal and zero-point expansion."], "on_the_method": {"known_error": "This sort of defect wasn't checked systematically, but donors' levels deeper than 0.1 eV were 0.3 eV from measured ones on average, and anion vacancies' 0.5 eV."}}, "run_times": {"this_property": ["Our DFT code, r²SCAN single point, 2 runs (72 atoms): 9 s (18 k-points) and 39 s (72 k-points) on 16 vCPUs (Intel Xeon).", "Our DFT code, r²SCAN single point with band energies, 4 runs (72 atoms): from 25 s (18 k-points, bands at 45 k-points) to 77 s (18 k-points, bands at 95 k-points) on 16 vCPUs (Intel Xeon), summing to 3.1 min.", "Our DFT code, HSE06 single point with band energies (72 atoms, 12 k-points, bands at 2 k-points): 4.4 min on 32 vCPUs (Intel Xeon).", "Our DFT code, r²SCAN DFPT Γ-point phonons, permittivity and Born charges with their ground state (72 atoms, 24 k-points, further k-points of its own for the field's response): 5.8 min on 16 vCPUs (Intel Xeon).", "pydefect, finite-size charge corrections, 11 runs: 2 s each on 4 vCPUs, summing to 22 s.", "Its runs, timed or not, include those on the perfect crystal, and the semilocal search for the defect's structures."]}}